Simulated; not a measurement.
{"property": "how strain changes a hop's barrier", "host": "zinc-blende GaP", "formula": "GaP", "defect": "Sn on a site of Ga paired with a vacancy of Ga", "symbol": "Sn_Ga–v_Ga", "method": "Plane-wave PAW DFT, in a supercell of 256 sites with one k-point away from Γ, Gaussian smearing of 0.01 eV and no symmetry, at 0 K and without vibrations, dispersion or spin–orbit coupling. The starts are the lowest form and the highest saddle of the lowest path for long-range travel that a search with elastic bands had found in r²SCAN, without strain and with an older build. That path keeps the vacancy within 5.4 Å of the guest. r²SCAN relaxed the atoms to 0.005 eV/Å without strain, and to 0.01 at each strain of the series. The saddle, to twice those forces, came from a minimum-mode search that tested its curvature and order once but not its ends, and was mostly followed by relaxations across that mode and our own Newton steps along it. HSE06 and PBEsol each moved the atoms again, without strain. Each method has its own lattice and elastic constants, and its cutoff's middle is 450 eV in r²SCAN, 390 eV in HSE06 and 390 eV in PBEsol. Each relaxed cell was searched for lower electronic states. A strained one starts from the unstrained structure and magnetic order, so another form may come lower under strain. Dipoles come from the stress less the perfect supercell's, averaged over the defect's own symmetry. Charged formation energies have Kumagai and Oba's correction, with r²SCAN's static permittivity and its slope in the strain. Their dipoles take the band edge's own slope, in place of the program's estimated offset. A barrier is a plain difference of energies.", "known_error": "This kind missed its check against measurements. The main methods missed five measured migration volumes, all small, by 93% of their mean size on average. Only one was in a host with a gap, germanium, where r²SCAN has the right sign but over twice the size. No saddle's anisotropy was checked. A migration volume can depend on the supercell's size, mostly in oxides and Ge. In r²SCAN a larger supercell changed 13 of 77 migration volumes by over 10% and 0.5 Å³, with a median of 19% among those. Ten of them were among the 32 in oxides, and two among the five in Ge.", "definitions": "Strain and stress are positive in tension. The conventional cell's a lies along x and its b in the plane of x and y, and tensors are listed as xx, yy, zz, yz, xz and xy. The elastic dipole is minus the formation energy's slope in the strain, with the atoms' chemical potentials fixed. The relaxation volume is that energy's slope in the pressure, where 1 Å³ is 6.24 meV/GPa. It's the crystal's change of volume at a fixed number of sites. An atom's listed neighbours are only its nearest, and may leave out bonds that are over about a tenth longer. So these volumes and the series leave out the new site that a vacancy's atom may take elsewhere, which its formation volume and enthalpy would include. A charged defect's values depend on where its electrons go, and have the Fermi level tied to the valence band's top unless they name the conduction band. Where a strain splits either edge, dipoles and slopes take its mean. The barrier is the saddle's energy over the lowest form's, which needn't lie beside it, and leaves out the defect's formation. The migration dipole is the saddle's less the mean over the lowest form's orientations, and a positive migration volume means that pressure raises the barrier. Under biaxial strain the crystal is a film on the named plane with a free face, and under uniaxial stress a bar along the named direction with free sides, both by linear elasticity. Slopes are for the printed orientation under each equivalent plane or direction. The series takes at each sign the one that lowers the energy most, as if the defect could turn, and does so for the form and the saddle separately, so it gives the easiest copy of this hop, which needn't be enough for long-range travel. The barrier's slopes hold only while a strain splits the lowest form's orientations by less than kT.", "notes": ["Another saddle on the path lay within 0.15 eV of this one, and could become the highest under strain.", "This charge needn't be the stable one at a given Fermi level."], "host_crystal": {"space_group": "F-43m", "a_b_c_Å": {"r²SCAN": [5.452, 5.452, 5.452], "HSE06": [5.465, 5.465, 5.465], "PBEsol": [5.438, 5.438, 5.438]}, "volume_per_atom_Å3": {"r²SCAN": 20.26, "HSE06": 20.4, "PBEsol": 20.1}, "bulk_modulus_GPa": {"r²SCAN": 88, "HSE06": 88, "PBEsol": 85}, "elastic_constants_in_r²SCAN_GPa": {"C11": 142, "C12": 61, "C44": 73}, "band_gap_eV": {"r²SCAN": 1.85, "HSE06": 2.27, "PBEsol": 1.46}, "gap_under_pressure_meV_per_GPa": {"r²SCAN": -19.1, "HSE06": -20.1, "PBEsol": -21.1}}, "lowest_form": {"charge": -2, "net_spin_μB": 0, "structure_in_r²SCAN": {"point_group_within_0.04_Å": "m", "in_words": "One Sn has 4 P at 2.46 to 2.53 Å, and lies 0.15 Å from a site of Ga, which in the perfect crystal has 4 neighbours at a mean 2.36 Å. A site of Ga, which in the perfect crystal has 4 neighbours at a mean 2.36 Å, is empty, with 4 P at 2.06 to 2.17 Å from its middle. The host's other largest moves are P by 0.34 Å.", "nearest_atoms_Å": ["Sn -1.32 -1.32 -0.04", "P 0.19 0.19 -1.27", "P 2.56 2.56 -1.22", "P 0.07 2.57 1.28", "P 2.57 0.07 1.28", "P -2.81 0.04 1.47", "P 0.04 -2.81 1.47", "P -2.83 -2.83 -1.39"]}, "Bader_charges_and_volumes_in_r²SCAN": "Sn +1.02 e and 21.4 Å³; the perfect host's Ga +0.92 e and 14.7 Å³; the perfect host's P -0.92 e and 25.8 Å³", "elastic_dipole_eV": {"r²SCAN": [-2.1, -2.1, -1.6, -0.4, -0.4, -0.4], "HSE06": [-2.6, -2.6, -2.1, -0.4, -0.4, -0.3], "PBEsol": [-4.7, -4.7, -4.2, -0.4, -0.4, -0.4]}, "relaxation_volume_Å3": {"r²SCAN": -3.5, "HSE06": -4.4, "PBEsol": -8.6}, "relaxation_volume_with_the_Fermi_level_at_the_conduction_band_Å3": {"r²SCAN": 2.6, "HSE06": 2.0, "PBEsol": -1.8}}, "saddle": {"charge": -2, "net_spin_μB": 0, "structure_in_r²SCAN": {"point_group_within_0.04_Å": "1", "in_words": "One Sn has 4 P at 2.48 to 2.55 Å, and lies 0.15 Å from a site of Ga, which in the perfect crystal has 4 neighbours at a mean 2.36 Å. One Ga lies between the sites, with 1 P at 2.22 Å, 1 P at 2.49 Å and 1 P at 2.64 Å. A site of Ga, which in the perfect crystal has 4 neighbours at a mean 2.36 Å, is empty, with 3 P at 2.12 to 2.28 Å and 1 P at 2.99 Å from its middle. A site of Ga, which in the perfect crystal has 4 neighbours at a mean 2.36 Å, is empty, with 4 P at 2.15 to 2.38 Å from its middle. The host's other largest moves are P by 0.63 Å.", "nearest_atoms_Å": ["Sn -1.99 -1.18 -1.07", "Ga 0.36 0.59 0.39", "P 2.06 -2.29 2.92", "P -0.40 -2.31 0.45", "P -0.43 0.37 -2.22", "P 2.04 2.92 -2.29", "P 2.54 0.66 -0.02", "P -0.53 0.35 2.87", "P -0.59 2.90 0.44", "P -3.45 -2.57 -2.52", "P -3.37 0.36 0.42"]}, "Bader_charges_and_volumes_in_r²SCAN": "Sn +0.99 e and 20.8 Å³; Ga +0.91 e and 15.0 Å³", "elastic_dipole_eV": {"r²SCAN": [3.8, -3.0, -4.9, 1.8, -0.1, 0.2], "HSE06": [3.1, -3.3, -5.7, 1.7, 0.0, 0.2], "PBEsol": [0.4, -5.1, -7.2, 1.6, -0.2, -0.2]}, "relaxation_volume_Å3": {"r²SCAN": -2.5, "HSE06": -3.6, "PBEsol": -7.5}, "relaxation_volume_with_the_Fermi_level_at_the_conduction_band_Å3": {"r²SCAN": 3.6, "HSE06": 2.8, "PBEsol": -0.7}}, "hop": {"largest_moves_between_its_ends": "Ga by (0.0, 2.6, -2.6) Å", "barrier_eV": {"r²SCAN": 2.29, "HSE06": 2.29, "PBEsol": 2.04}, "migration_dipole_eV": {"r²SCAN": [5.7, -1.1, -3.0, 1.8, -0.1, 0.2], "HSE06": [5.5, -0.9, -3.3, 1.7, 0.0, 0.2], "PBEsol": [5.0, -0.6, -2.7, 1.6, -0.2, -0.2]}, "migration_volume_Å3": {"r²SCAN": 1.0, "HSE06": 0.8, "PBEsol": 1.1}, "slopes_of_the_barrier": {"meV_per_%_of_biaxial_strain": {"(0 0 1)": {"r²SCAN": -72, "HSE06": -75, "PBEsol": -68}, "(0 1 0)": {"r²SCAN": -36, "HSE06": -30, "PBEsol": -28}, "(1 0 0)": {"r²SCAN": 89, "HSE06": 89, "PBEsol": 77}}, "meV_per_%_of_strain_under_uniaxial_stress": {"[1 1 0]": {"r²SCAN": -37, "HSE06": -38, "PBEsol": -31}, "[1 -1 0]": {"r²SCAN": -33, "HSE06": -35, "PBEsol": -35}, "[1 0 -1]": {"r²SCAN": -19, "HSE06": -15, "PBEsol": -15}, "[0 1 1]": {"r²SCAN": 25, "HSE06": 26, "PBEsol": 21}, "[0 1 -1]": {"r²SCAN": 62, "HSE06": 61, "PBEsol": 54}, "[1 0 1]": {"r²SCAN": -17, "HSE06": -15, "PBEsol": -12}}}, "classical_rates_with_an_assumed_prefactor_of_1e13_per_s": {"at_400_°C": {"log10_of_hops_per_s": {"r²SCAN": -4.1, "HSE06": -4.2, "PBEsol": -2.3}, "factor_at_1_GPa_of_pressure": {"r²SCAN": 0.9, "HSE06": 0.91, "PBEsol": 0.89}, "range_of_the_methods_in_decades": 1.9}}}, "agreement_of_the_methods": "Each of the defect's volumes and slopes has 3 methods. Of the 14 that aren't close to zero, they differ on the sign of 2 (the volume of the lowest form at the conduction band and the volume of the saddle at the conduction band), and their range is a median 22% of the largest size.", "series_in_r²SCAN": {"hydrostatic_pressure": {"volume_change_%": [-1.5, 0.0, 1.5], "pressure_GPa": [1.36, 0.0, -1.27], "lowest_form": {"mean_distance_from_Sn_to_its_4_nearest_P_Å": [2.499, 2.508, 2.518], "mean_distance_from_an_empty_site_of_Ga_to_its_neighbours_Å": [2.102, 2.136, 2.171]}, "saddle": {"mean_distance_from_Sn_to_its_4_nearest_P_Å": [2.488, 2.497, 2.505], "mean_distance_from_an_empty_site_of_Ga_to_its_neighbours_less_any_that_has_left_its_site_Å": [2.282, 2.308, 2.333]}, "barrier_eV": [2.292, 2.285, 2.276]}, "biaxial_strain_on_(0 0 1)_unless_another_is_named": {"strain_%": [-2.0, -1.0, 0.0, 1.0, 2.0], "stress_GPa": [-3.24, -1.57, 0.0, 1.46, 2.83], "volume_change_per_unit_strain": 1.15, "lowest_form": {"plane": ["(0 0 1)", "(0 0 1)", null, "(0 1 0)", "(0 1 0)"], "mean_distance_from_Sn_to_its_4_nearest_P_Å": [2.497, 2.502, 2.508, 2.516, 2.525], "mean_distance_from_an_empty_site_of_Ga_to_its_neighbours_Å": [2.088, 2.112, 2.136, 2.163, 2.192]}, "saddle": {"plane": ["(1 0 0)", "(1 0 0)", null, "(0 0 1)", "(0 0 1)"], "mean_distance_from_Sn_to_its_4_nearest_P_Å": [2.482, 2.489, 2.497, 2.502, 2.507], "mean_distance_from_an_empty_site_of_Ga_to_its_neighbours_less_any_that_has_left_its_site_Å": [2.268, 2.287, 2.308, 2.325, 2.342]}, "barrier_eV": [2.108, 2.199, 2.285, 2.211, 2.131]}, "uniaxial_stress_along_[1 1 0]_unless_another_is_named": {"strain_%": [-1.0, 0.0, 1.0], "stress_GPa": [-1.52, 0.0, 1.45], "volume_change_per_unit_strain": 0.56, "lowest_form": {"direction": ["[1 1 0]", null, "[1 0 -1]"], "mean_distance_from_Sn_to_its_4_nearest_P_Å": [2.506, 2.508, 2.513], "mean_distance_from_an_empty_site_of_Ga_to_its_neighbours_Å": [2.125, 2.136, 2.149]}, "saddle": {"direction": ["[0 1 -1]", null, "[1 1 0]"], "mean_distance_from_Sn_to_its_4_nearest_P_Å": [2.493, 2.497, 2.498], "mean_distance_from_an_empty_site_of_Ga_to_its_neighbours_less_any_that_has_left_its_site_Å": [2.295, 2.308, 2.316]}, "barrier_eV": [2.227, 2.285, 2.251]}}, "run_times": ["r²SCAN relaxation and search for lower states of the perfect supercell, in the DFT code (256 atoms): 176 s on 32 vCPUs (AMD EPYC).", "r²SCAN relaxation and search for lower states, in the DFT code (255 atoms): 231 s on 32 vCPUs (AMD EPYC).", "r²SCAN relaxations and searches for lower states under strain of the perfect supercell, in the DFT code, 7 runs (256 atoms): 316 to 649 s each on 32 vCPUs (AMD EPYC).", "r²SCAN relaxations and searches for lower states under strain, in the DFT code (255 atoms): 3,672 s on 32 vCPUs (Intel Xeon).", "r²SCAN saddle search and search for lower states, in the DFT code (255 atoms): 1,439 s on 32 vCPUs (Intel Xeon).", "r²SCAN saddle searches and searches for lower states under strain, in the DFT code (255 atoms): 2,402 s on 32 vCPUs (AMD EPYC).", "HSE06 relaxation and search for lower states of the perfect supercell, in the DFT code (256 atoms): 56 s on one H200.", "HSE06 relaxation and search for lower states, in the DFT code (255 atoms): 63 s on one H100.", "HSE06 saddle search and search for lower states, in the DFT code (255 atoms): 72 s on one H100.", "PBEsol relaxation and search for lower states of the perfect supercell, in the DFT code (256 atoms): 196 s on 16 vCPUs (AMD EPYC).", "PBEsol relaxation and search for lower states, in the DFT code (255 atoms): 363 s on 16 vCPUs (AMD EPYC 9755).", "PBEsol saddle search and search for lower states, in the DFT code (255 atoms): 643 s on 16 vCPUs (AMD EPYC 9755)."]}